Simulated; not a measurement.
{"formula": "OsCl4", "space_group": "Cmmm", "property": "electric field gradients and quadrupole couplings", "method": {"name": "r²SCAN+rVV10", "program": "dft", "known_error": "These runs use the DFT code's usual PAW data, as the ground state did."}, "notes": ["The gradients are for atoms at rest. Vzz is the tensor's principal value of largest size. A coupling is the size of eQVzz/h, for the isotope's tabulated quadrupole moment Q (Stone, IAEA, INDC(NDS)-0833, 2021). A site's number counts its element's sites in the structure's order.", "Spin–orbit coupling is left out, which can move the gradients at and beside Os. In our tests it moved some heavy elements' by next to nothing, and Bi's in Bi₂Se₃ by over half.", "We haven't compared a gradient at Os with measurement, so the known error doesn't cover it.", "The gradients are those of the magnetic state, whose order, uneven filling of the orbitals or slight distortion can give a site a gradient or an asymmetry that the structure's symmetry forbids. Where it makes a site's atoms differ, the largest is given. An NQR line leaves out the hyperfine field of that order, which would split it.", "The gradient at Os depends on how its open d shell is filled, which spin–orbit coupling, left out here, can change. In our tests on four salts of Fe with nearly degenerate d orbitals, the splittings were mostly 1.6 to 3 times too large.", "The remaining notes are on the crystal's structure and ground state.", "Without a U, the gap in r²SCAN+rVV10 of a compound with moments on an open d shell can be several times too narrow.", "The magnetic orders were compared without spin–orbit coupling, which is strong on Os, and can change which is lowest.", "r²SCAN+rVV10 can choose the wrong magnetic order, or give one to a crystal that really has none."], "caution": "The crystal's structure or ground state is in some doubt; see the notes after the results.", "values": {"sites": {"Os": {"Vzz_1e21_V_per_m2": 4.91, "asymmetry": 0.42, "Vzz_axis": "along b", "isotope": "189Os", "quadrupole_coupling_size_MHz": 102, "highest_NQR_line_MHz": 52.5}, "Cl1": {"Vzz_1e21_V_per_m2": 14.4, "asymmetry": 0.11, "isotope": "35Cl", "quadrupole_coupling_size_MHz": 28.5, "highest_NQR_line_MHz": 14.3}, "Cl2": {"Vzz_1e21_V_per_m2": -18.7, "asymmetry": 0.6, "isotope": "35Cl", "quadrupole_coupling_size_MHz": 36.8, "highest_NQR_line_MHz": 19.5}}}, "structure": {"cell": {"a": 7.949, "b": 8.169, "c": 3.585}, "sites": [["Os", "2a", 0, 0, 0], ["Cl", "4g", 0.2846, 0, 0], ["Cl", "4j", 0, 0.1911, 0.5]], "relaxed_in": "r²SCAN+rVV10", "starting_structure": "a calculated one from the Materials Project"}, "ground_state": {"method": "r²SCAN+rVV10", "program": "dft", "energy_above_hull_meV_per_atom": 0, "magnetic_order": "antiferromagnetic"}, "notes_on_the_results": {"notes": ["By Löwdin's projections in the DFT code, Os's d orbitals hold 6.43 electrons, and dxy + dx²−y² − (dxz + dyz)/2 − dz² is −0.29, with z along the axis of Vzz. These counts move charge from anions to cations, so they compare only between sites with like neighbours, and to about 0.03 electron. A positive imbalance makes Vzz more positive, but uneven p orbitals, which aren't counted, often outweigh it.", "The remaining notes are on the crystal's structure and ground state.", "Learned potentials relaxed some other structures of this formula and put them higher, and DFT didn't calculate them, so one may still be lower.", "By the formula's charges, its Os has four 5d electrons, and in an octahedron spin–orbit coupling usually leaves such an ion with no moment (J = 0). So the real crystal may well have no moments on Os, and no order of them. In our tests K₂OsBr₆ and Ba₂YIrO₆ kept their moments even with the coupling, though both are really non-magnetic (Warzanowski et al., doi:10.1103/PhysRevB.108.125120, 2023; and Hammerath et al., arXiv:1707.06027, 2017)."]}, "run_times": {"this_property": ["r²SCAN+rVV10 single point with electric field gradients (10 atoms, 192 k-points, spin-polarised): 52 s on 4 vCPUs (Intel Xeon).", "r²SCAN+rVV10 single point (10 atoms, 192 k-points, spin-polarised): 13 s on 16 vCPUs (AMD EPYC).", "Together these used 6.9 vCPU-minutes."]}}